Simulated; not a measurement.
{"formula": "NaYUS4", "space_group": "Imma", "property": "band gap", "method": {"name": "HSE06, without phonons or spin–orbit coupling", "program": "dft", "known_error": "We have no test on such magnets, and in our tests on four magnetic dioxides of actinides HSE06 missed the measured gap by 0.3 eV on average."}, "notes": ["Whether the gap is direct is judged in the zone of the magnetic cell, which is twice as large as the crystal's primitive cell and folds its bands.", "Spin–orbit coupling, which is left out, splits a partly filled f shell, and may change this gap markedly.", "The remaining notes are on the crystal's structure and ground state.", "A partly filled 5f shell has several states in r²SCAN, and a calculation can end in one that is up to 0.1 eV per atom above the lowest, with another gap and another ranking of the magnetic orders.", "The ground state's moments on uranium are the spins alone, without the orbital moments that spin–orbit coupling brings. The real moments on uranium, and their order, may be quite different, or they may vanish.", "r²SCAN puts the filled 5f levels of uranium too high and the empty ones too low, so the real gap may be much wider than r²SCAN's.", "r²SCAN+rVV10 can choose the wrong magnetic order, or give one to a crystal that really has none."], "structure": {"cell": {"a": 8.02, "b": 8.294, "c": 11.332}, "sites": [["Na", "4e", 0, 0.25, 0.6333], ["Y", "4c", 0.25, 0.25, 0.25], ["U", "4a", 0, 0, 0], ["S", "8h", 0, 0.0261, 0.2371], ["S", "8i", 0.223, 0.25, 0.0083]], "relaxed_in": "r²SCAN+rVV10", "starting_structure": "a calculated one from the Alexandria database"}, "values": {"band_gap_eV": 2.48, "gap_type": "indirect", "least_direct_gap_eV": 2.55, "band_gap_with_spin_orbit_eV": null}, "ground_state": {"method": "r²SCAN+rVV10", "program": "dft", "energy_above_hull_meV_per_atom": 64, "band_gap_eV": 0.63, "band_gap_with_spin_orbit_eV": 0.45, "magnetic_order": "antiferromagnetic"}, "notes_on_the_results": {"notes": ["HSE06 with spin–orbit coupling isn't set up here for magnets. The change that the coupling makes in r²SCAN+rVV10 would leave a gap of 2.30 eV, but what it does to this partly filled shell there needn't hold in HSE06."]}, "run_times": {"this_property": ["HSE06 single point with band energies, 2 runs (28 atoms, 15 k-points, bands at 5 k-points, spin-polarised): 24 to 27 min each on 32 vCPUs (AMD EPYC).", "PBEsol+U single point, 2 runs (28 atoms, 4 k-points, spin-polarised): 18 s to 6.2 min each on 4 vCPUs (Intel Xeon).", "PBEsol+U search for the lowest filling of the orbitals (28 atoms, 4 k-points, spin-polarised, light settings): 6.3 min on 4 vCPUs (Intel Xeon).", "Together these used 28 vCPU-hours."]}}